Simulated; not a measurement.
{"formula": "BaInSn", "space_group": "Imm2", "property": "orbital make-up of the electronic states", "method": {"name": "r²SCAN, with Löwdin's projections of the states", "program": "our DFT code", "known_error": "In our tests on 61 crystals, our DFT code and VASP agreed within 0.05 eV on a centre and 1 point on a share nine times in ten, but another choice of orbitals often changes a share by 10 to 60% of itself, and typically moves a centre by 0.1 eV, or by 0.3 for an early metal's d and 0.7 for a metal's p."}, "notes": ["Our DFT code projects the states on free atoms' orbitals, made orthogonal by Löwdin's method, and our own script averages over energy, so counts and shares are approximate.", "A shell's centre is the mean energy of the middle 80% of its filled states, over all its element's atoms, and its marks are the means around their 10% and 90% points. Its count includes its share of the bonds, so a formally empty shell has one too.", "Energies are from the Fermi level, and states are counted down to −17 eV. A shell may have gaps between its marks, so its centre is a mean and needn't be a level. Weight in a distant band can pull a mark far out, and the centre too.", "Densities of states are of both spins, and are converged to about 5%, except beside narrow peaks and in dips. Those at the Fermi level are averaged over about 0.1 eV, so beside a steep edge they take in its tail.", "The rest of the states lies in shells that aren't named, such as most elements' outer s, or in no orbital, as between the atoms. Most metals' empty p shells aren't projected on, so their neighbours' counts and shares take in part of that weight.", "The empty d shell of Ba is projected on for the shares, and not for the counts.", "The d shell of Ba is wide enough to take in part of the neighbours' states, so its weight at the Fermi level can be too high.", "These states are calculated without spin–orbit coupling, which would split Ba 5p, In 5p and Sn 5p."], "caution": "The crystal's structure or ground state is in some doubt; see the notes after the results.", "structure": {"cell": {"a": 4.891, "b": 10.005, "c": 8.531}, "sites": [["Ba", "2a", 0, 0, 0], ["Ba", "2b", 0, 0.5, 0.049], ["In", "4d", 0, 0.1859, 0.3472], ["Sn", "4d", 0, 0.249, 0.6813]], "relaxed_in": "r²SCAN", "starting_structure": "a calculated one from the Alexandria database"}, "values": {"filled_shells": {"Ba 5p": {"electrons_per_atom": 6.0, "centre_eV": -14.23, "lower_mark_eV": -14.4, "upper_mark_eV": -14.0}, "In 5s": {"electrons_per_atom": 1.3, "centre_eV": -5.94, "lower_mark_eV": -8.6, "upper_mark_eV": -2.6}, "In 5p": {"electrons_per_atom": 2.3, "centre_eV": -2.96, "lower_mark_eV": -8.6, "upper_mark_eV": -1.0}, "Sn 5s": {"electrons_per_atom": 1.4, "centre_eV": -7.56, "lower_mark_eV": -8.7, "upper_mark_eV": -4.2}, "Sn 5p": {"electrons_per_atom": 3.4, "centre_eV": -2.18, "lower_mark_eV": -5.8, "upper_mark_eV": -0.8}}, "states_at_the_fermi_level_per_eV_per_atom": 0.13, "mean_states_per_eV_per_atom_in_ranges_from_the_fermi_level": {"−1.5 to 0 eV": 0.48, "−0.3 to 0 eV": 0.15, "0 to 0.3 eV": 0.21, "0 to 1.5 eV": 0.56}, "shares_at_the_fermi_level_percent": {"Ba 5d": 30, "Sn 5p": 25, "In 5p": 18, "In 5s": 13, "Sn 5s": 8, "the rest": 6}, "states_at_the_fermi_level_per_eV_per_atom_of_its_element": {"Ba 5d": 0.11, "In 5s": 0.049, "In 5p": 0.068, "Sn 5s": 0.031, "Sn 5p": 0.093}}, "ground_state": {"method": "r²SCAN", "program": "our DFT code", "energy_above_hull_meV_per_atom": 31, "magnetic_order": "none"}, "notes_on_the_results": {"notes": ["Within 1.5 eV of the Fermi level the density of states, per eV and atom and averaged over about 0.1 eV, is highest (1.03) at −0.95 eV. It stays above half of that from −1.33 to −0.73 eV. Within 1.5 eV of the Fermi level it is lowest (0.11) at −0.05 eV.", "The remaining notes are on the crystal's structure and ground state.", "The crystal lies 31 meV per atom above another structure of this formula, one from OQMD in space group P6_3/mmc."]}, "run_times": {"this_property": ["Our DFT code, r²SCAN single point with density of states, 2 runs (6 atoms, 9×9×9 k-mesh, 16×16×16 k-mesh for the density of states): 58 s to 2.2 min each on 16 vCPUs.", "Of these, the runs added for the analysis of the shells (methods run: r²SCAN) used 35 vCPU-minutes.", "Of these, the runs added for the analysis of the Fermi level (methods run: r²SCAN) used 15 vCPU-minutes.", "A calculation may also rest on runs that weren't added for it."]}}